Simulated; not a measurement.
{"title": "On FeF₃(01-12) at its fivefold site, one Fe atom takes 1 acac in exchange for the surface's halide", "sort": "ligand exchange", "process": "A model of a step in thermal atomic layer etching. Materials and reagents are varied systematically, so this pair needn't be a known or workable etch.", "surface": "FeF₃(01-12) at its fivefold site. The reacting atom is one of the top Fe atoms, chosen for its low coordination. It starts with 5 F as neighbours, of which no F is terminal.", "notation": "Each energy is that of its equation's right side less the left, so it's negative where energy is released. What isn't in square brackets is a gas. acac is acetylacetonate.", "series": [{"series": "On fluorides and fluorinated surfaces, a metal atom takes 1 acac in exchange for the surface's halide", "what_changes": "the surface", "here": "FeF₃(01-12) at its fivefold site"}, {"series": "On the fivefold site of the (01-12) face of a trifluoride of corner-sharing octahedra, a metal atom takes 1 acac in exchange for the surface's halide", "what_changes": "the compound", "here": "FeF₃"}, {"series": "On FeF₃(01-12) at its fivefold site, one Fe atom takes 1 of an anionic ligand in exchange for the surface's halide", "what_changes": "the ligand", "here": "acac"}, {"series": "On FeF₃(01-12) at its fivefold site, one Fe atom takes one acac after another", "what_changes": "their number", "here": 1}], "method": {"slab": "The slab was cut from the crystal, at r²SCAN+rVV10's lattice, as a stoichiometric and nonpolar one whose ending the learned potential PET-MAD chose. Both its sides were relaxed in r²SCAN+rVV10 before its lowest atoms were held. Its ions start in high spin, in an antiferromagnetic order. The searches for lower electronic states keep that order, and no Hubbard U is used. For this record DFT relaxed all but the 35 held atoms of the slab's 120 (Fe₃₀F₉₀), in a periodic cell of 11.30 by 11.76 Å at 87° (1.33 nm²) that is 30 Å high.", "dft": "Plane-wave PAW DFT in our DFT code, with a cutoff of 570 eV (around which the plane waves fade out), the Γ point alone, Gaussian smearing of 0.02 eV and a dipole correction. Each gas is one molecule in a box, at the same cutoff. Structures were converged on r²SCAN+rVV10's own forces, to 0.03 eV/Å unless a doubt says otherwise, by our optimiser, in which a learned potential only chooses the next point. Each energy is then a single point with a search for lower electronic states, magnetic ones included. The values in HSE06-D3(BJ), rev-vdW-DF2, RPBE and ωB97M-V are such single points on r²SCAN+rVV10's structures, and not those methods' own minima or saddles. RPBE has no dispersion term, so can put a state that dispersion binds, as it does a large adsorbed molecule, far too high.", "search": "Each changed surface was searched with the potential PET-MAD-S 1.6, learned from r²SCAN without spin, with D3(BJ) added, in 144 to 480 relaxations from random starts, short hot dynamics, ligands placed anew and hops of anions. That potential was shown Ga in place of Fe. The lowest forms were then annealed and ranked again by a second learned potential, for further starts. Only forms in which every ligand is whole and bonded to the reacting atom, and no other metal atom has moved by over 1.6 Å, were counted. Those counts include a deeper search, from new starts and with more moves of anions, for the surface without its Fe atom and 3 F. For the surface without its Fe atom and 3 F, with its other metal atoms free to change sites, DFT also relaxed a form that was found from another start. The vacancy was also searched without the limit on moves. Molecules' shapes and spins were searched with the learned potential OrbMol-v2. DFT relaxed the lowest one or few of each, and its own lowest is given. A lower form may exist.", "crystal": "The bulk crystal is FeF₃ in the space group R-3c, relaxed in r²SCAN+rVV10, with a 5×5×5 mesh of k-points. It starts as an antiferromagnet, and its largest moment in μB ends at 4.3 in HSE06-D3(BJ), 4.0 in RPBE, 4.0 in rev-vdW-DF2, 4.2 in r²SCAN+rVV10 and 4.3 in ωB97M-V."}, "known_errors": ["This sort missed our check against the temperatures at which chlorosilanes and TiCl₄ begin to etch fluoride powders, which tests only an order. Over 17 cases, the energy of an atom's whole removal from one flat face in r²SCAN+rVV10 put 28 of 38 like pairs (74%) in the measured order, where the mark was 75% and chance gives 50%. Those cases rest on seven slabs, and no other ligand or sort of surface was tested.", "A search with twice the effort and another seed led DFT to a form of one of the changed surfaces over 0.1 eV lower in 11 of 46 repeated cases (by up to 1.33 eV). Those repeats were made without any deeper search. On halides, slabs with 1.5 to 2.1 times the atoms changed 12 cases' energies by 0.076 eV on average (2.1% of their mean size), and by at most 0.22. VASP, on the same structures and where it found the same total moments, changed 26 cases' energies by 0.035 eV on average (1.3% of their mean size), and by at most 0.18. A finer k-mesh changed 24 cases' energies by 0.007 eV on average (0.2% of their mean size), and by at most 0.08.", "With two or more ligands on the atom, one search alone can miss a far lower form. ", "Molecules and crystals passed our check of the changes between like cases, against measured or tabulated enthalpies, which include the vibrations that these energies lack. r²SCAN+rVV10's mean errors, with their shares of the enthalpies' mean size, were 0.17 eV (5%) for 19 sublimations of halides, 0.10 eV (9%) for 13 gaseous dimers and adducts, 0.31 eV (33%) for 9 gas reactions that each exchange two to four F for Cl (half of it from InF₃ alone) and 0.33 eV (35%) for 4 reactions that form gaseous acetylacetonates. In the first two groups its values mostly lie above the enthalpies. On r²SCAN+rVV10's structures the four shares were 4, 8, 50 and 52% in HSE06-D3(BJ); 11, 10, 39 and 46% in rev-vdW-DF2; 43, 42, 41 and 53% in RPBE; 4, 5, 35 and 24% in ωB97M-V.", "Energies are electronic ones, extrapolated to no smearing, with no zero-point, thermal or entropy terms and no spin–orbit coupling. They hold for this slab and coverage, and the slab's size wasn't varied for this case.", "These are differences between minima. No barrier was calculated, nor any decomposition of the ligands, and each gas is the one written molecule, though some would condense or form larger ones."], "values": [{"quantity": "energy to take up the last ligand from its acid", "definition": "[the starting surface] + Hacac → [the surface with 1 acac on its Fe atom and 1 F fewer] + HF", "eV": {"r²SCAN+rVV10": -1.06, "HSE06-D3(BJ)": -0.74, "rev-vdW-DF2": -0.85, "RPBE": 0.14}, "agreement": "The 3 methods with dispersion agree on the sign, and span 0.32 eV, or 30% of r²SCAN+rVV10's value. RPBE, without dispersion, has the opposite sign to r²SCAN+rVV10."}, {"quantity": "energy for the atom to leave with its ligands", "definition": "[the surface with 1 acac on its Fe atom and 1 F fewer] → [the surface without its Fe atom and 3 F] + FeF₂(acac)", "eV": {"r²SCAN+rVV10": 4.93, "HSE06-D3(BJ)": 4.1, "rev-vdW-DF2": 3.87, "RPBE": 1.71}, "agreement": "The 3 methods with dispersion agree on the sign, and span 1.06 eV, or 22% of r²SCAN+rVV10's value. RPBE, without dispersion, has the same sign as r²SCAN+rVV10."}, {"quantity": "energy for the atom to leave as its plain halide", "definition": "[the starting surface] → [the surface without its Fe atom and 3 F] + FeF₃", "eV": {"r²SCAN+rVV10": 4.95, "HSE06-D3(BJ)": 4.42, "rev-vdW-DF2": 3.95, "RPBE": 2.6, "ωB97M-V": 4.93}, "agreement": "The 4 methods with dispersion agree on the sign, and span 1.00 eV, or 20% of r²SCAN+rVV10's value. RPBE, without dispersion, has the same sign as r²SCAN+rVV10."}, {"quantity": "energy of the whole removal from this site", "definition": "[the starting surface] + Hacac → [the surface without its Fe atom and 3 F] + FeF₂(acac) + HF", "eV": {"r²SCAN+rVV10": 3.87, "HSE06-D3(BJ)": 3.36, "rev-vdW-DF2": 3.01, "RPBE": 1.84, "ωB97M-V": 3.84}, "agreement": "The 4 methods with dispersion agree on the sign, and span 0.86 eV, or 22% of r²SCAN+rVV10's value. RPBE, without dispersion, has the same sign as r²SCAN+rVV10."}, {"quantity": "energy of the vacancy's healing", "definition": "[the surface without its Fe atom and 3 F] → [the surface without its Fe atom and 3 F, with its other metal atoms free to change sites]", "eV": {"r²SCAN+rVV10": -0.5, "HSE06-D3(BJ)": -0.43, "rev-vdW-DF2": -0.14, "RPBE": -0.06, "ωB97M-V": -0.69}, "agreement": "The 4 methods with dispersion agree on the sign, and span 0.55 eV, or 110% of r²SCAN+rVV10's value. RPBE, without dispersion, has the same sign as r²SCAN+rVV10."}, {"quantity": "energy of the whole removal from the bulk crystal", "definition": "[one Fe atom's share of the bulk crystal] + Hacac → FeF₂(acac) + HF", "eV": {"r²SCAN+rVV10": 1.94, "HSE06-D3(BJ)": 1.58, "rev-vdW-DF2": 1.37, "RPBE": 0.55, "ωB97M-V": 1.89}, "agreement": "The 4 methods with dispersion agree on the sign, and span 0.57 eV, or 29% of r²SCAN+rVV10's value. RPBE, without dispersion, has the same sign as r²SCAN+rVV10."}, {"quantity": "energy to take up the last ligand from another reagent", "definition": "[the starting surface] + Sn(acac)₂ → [the surface with 1 acac on its Fe atom and 1 F fewer] + SnF(acac)", "eV": {"r²SCAN+rVV10": -1.29, "HSE06-D3(BJ)": -0.97, "rev-vdW-DF2": -1.12, "RPBE": -0.43}, "agreement": "The 3 methods with dispersion agree on the sign, and span 0.32 eV, or 25% of r²SCAN+rVV10's value. RPBE, without dispersion, has the same sign as r²SCAN+rVV10."}, {"quantity": "energy of the whole removal from this site by that reagent", "definition": "[the starting surface] + Sn(acac)₂ → [the surface without its Fe atom and 3 F] + FeF₂(acac) + SnF(acac)", "eV": {"r²SCAN+rVV10": 3.64, "HSE06-D3(BJ)": 3.13, "rev-vdW-DF2": 2.75, "RPBE": 1.28, "ωB97M-V": 3.69}, "agreement": "The 4 methods with dispersion agree on the sign, and span 0.94 eV, or 26% of r²SCAN+rVV10's value. RPBE, without dispersion, has the same sign as r²SCAN+rVV10."}], "notes": ["The energies of leaving and removal are to the vacancy at the atom's own site. Adding the energy of healing gives them once its neighbours have moved.", "HSE06-D3(BJ)'s values are less sure, since the program warned of the starting surface, the surface with 1 acac on its Fe atom and 1 F fewer, the surface without its Fe atom and 3 F and the surface without its Fe atom and 3 F, with its other metal atoms free to change sites (dispersion reference change).", "D3's coefficients for Fe switch near these structures, by a step of about 0.10 eV for each such atom, so HSE06-D3(BJ)'s values, and any that build on them, are less sure."], "states": {"about": "All of these are r²SCAN+rVV10's, unless a key names another method. An atom's number is its place in the cell, and a bonded neighbour is any atom within about 1.3 times the sum of the covalent radii. Atoms' moments are Hirshfeld's. A slab's gap and edges are those of the whole thin slab at its k-points, surface states and underside included, so they aren't the material's own. Where a molecule has no bound empty level, its LUMO is a state of its box. The dipole is the whole cell's, and is positive where its positive end is on top. Numbers differ from state to state. Positions are those of the reacting atom, its ligands and their bonded neighbours, or of the atoms around a vacancy, with the vacuum along +z.", "each": [{"state": "the starting surface", "formula": "Fe₃₀F₉₀", "bonded_neighbours_Å": {"Fe23": "F95 1.85, F96 1.88, F100 1.89, F94 1.89, F97 1.89"}, "bonds_that_tie_it_to_the_surface_Å": {"Fe23": [1.85, 1.88, 1.89, 1.89, 1.89]}, "bader_charges_e": {"Fe23": 2.07}, "moments_muB": {"cell": 0.0, "Fe23": -4.18, "sizes on the other Fe": "4.14 to 4.19"}, "gap_eV": {"r²SCAN+rVV10": 2.09, "HSE06-D3(BJ)": 4.4}, "band_edges_from_the_vacuum_eV": {"r²SCAN+rVV10": {"highest_filled": -9.23, "lowest_empty": -7.14}, "HSE06-D3(BJ)": {"highest_filled": -10.86, "lowest_empty": -6.45}}, "dipole_e_Å": 0.0, "positions_Å": "Fe23 5.42 10.26 14.96; F94 7.09 11.12 14.83; F95 4.79 10.45 13.23; F96 3.95 9.32 15.68; F97 6.34 8.61 14.84; F100 4.75 11.85 15.72"}, {"state": "the surface with 1 acac on its Fe atom and 1 F fewer", "formula": "Fe₃₀C₅H₇O₂F₈₉", "other_starts_relaxed_by_dft_lie_higher_by_eV": [0.0, 0.33, 0.42], "bonded_neighbours_Å": {"Fe23": "O126 1.90, F97 1.93, F96 1.94, F100 1.94, F94 1.95, F95 1.96"}, "bonds_that_tie_it_to_the_surface_Å": {"Fe23": [1.93, 1.94, 1.94, 1.95, 1.96]}, "ligands'_bonds_to_metal_atoms_Å": ["acac: O120–Fe13 1.85, O126–Fe23 1.90"], "rise_from_its_starting_place_Å": 0.19, "bader_charges_e": {"Fe23": 2.06, "O120": -1.19, "O126": -1.18, "sum over the ligands": -0.35}, "moments_muB": {"cell": 0.0, "Fe23": -4.12, "O120": 0.2, "sizes on the other Fe": "4.10 to 4.19"}, "gap_eV": {"r²SCAN+rVV10": 1.18, "HSE06-D3(BJ)": 2.24}, "band_edges_from_the_vacuum_eV": {"r²SCAN+rVV10": {"highest_filled": -6.86, "lowest_empty": -5.68}, "HSE06-D3(BJ)": {"highest_filled": -7.33, "lowest_empty": -5.09}}, "dipole_e_Å": 1.09, "positions_Å": "Fe13 8.91 11.45 15.32; Fe23 5.59 10.21 15.14; F94 7.15 11.24 14.58; F95 4.91 10.38 13.31; F96 3.95 9.27 15.58; F97 6.43 8.54 14.70; F100 4.69 11.87 15.61; O120 8.34 11.87 17.03; C121 7.63 12.47 17.92; C122 8.14 13.78 18.43; C123 6.47 11.92 18.45; C124 5.84 10.76 17.98; C125 4.63 10.21 18.65; O126 6.24 10.15 16.93; H127 8.57 13.65 19.43; H128 7.33 14.50 18.51; H129 8.93 14.16 17.78; H130 6.00 12.45 19.27; H131 4.72 9.12 18.71; H132 3.75 10.41 18.03; H133 4.47 10.64 19.64"}, {"state": "Hacac", "formula": "C₅H₈O₂", "bonded_neighbours_Å": {"H1": "O8 1.03"}, "bader_charges_e": {"H1": 0.65, "O8": -1.2}}, {"state": "HF", "formula": "HF", "bonded_neighbours_Å": {"H1": "F2 0.92"}, "bader_charges_e": {"H1": 0.72, "F2": -0.72}}, {"state": "the surface without its Fe atom and 3 F", "formula": "Fe₂₉F₈₇", "other_starts_relaxed_by_dft_lie_higher_by_eV": [0.0, 0.13, 0.16, 0.16], "bonded_neighbours_Å": {"F93": "Fe22 1.80", "F97": "Fe26 1.75", "F92": "Fe13 1.75", "Fe26": "F97 1.75, F104 1.88, F95 1.89, F103 1.94, F96 1.98", "Fe28": "F94 1.75, F68 1.89, F101 1.91, F85 1.93, F106 1.97", "Fe27": "F110 1.76, F100 1.96, F75 1.97, F60 2.00, F111 2.03, F71 2.11", "F94": "Fe28 1.75", "Fe13": "F92 1.75, F109 1.89, F67 1.93, F69 1.94, F77 1.96"}, "moments_muB": {"cell": 5.0, "sizes on the other Fe": "4.14 to 4.19"}, "gap_eV": {"r²SCAN+rVV10": 1.49, "HSE06-D3(BJ)": 3.69}, "dipole_e_Å": 0.44, "positions_Å": "Fe13 -2.15 11.47 15.41; Fe26 4.67 13.78 15.15; Fe27 6.14 6.64 15.28; Fe28 1.92 9.15 15.30; F92 -3.23 11.82 16.74; F93 4.73 10.49 13.12; F94 2.22 9.64 16.95; F97 4.28 12.87 16.60"}, {"state": "FeF₂(acac)", "formula": "FeC₅H₇O₂F₂", "other_starts_relaxed_by_dft_lie_higher_by_eV": [0.0, 0.0], "bonded_neighbours_Å": {"Fe1": "F2 1.77, F3 1.77, O10 1.92, O4 1.92"}, "bader_charges_e": {"Fe1": 1.9, "F2": -0.67, "F3": -0.67, "O4": -1.21, "O10": -1.21}, "moments_muB": {"molecule": 5.0, "Fe1": 4.11, "F2": 0.26, "F3": 0.26, "O4": 0.15}, "homo_lumo_gap_eV": {"r²SCAN+rVV10": 2.43, "HSE06-D3(BJ)": 3.76}, "positions_Å": "Fe1 8.48 7.68 10.46; F2 7.67 8.37 11.88; F3 8.62 5.92 10.32; O4 10.18 8.53 10.19; C5 10.53 9.26 9.20; C6 11.93 9.78 9.25; C7 9.70 9.58 8.12; C8 8.38 9.15 7.98; C9 7.57 9.55 6.79; O10 7.77 8.41 8.83; H11 12.62 8.93 9.33; H12 12.06 10.36 10.16; H13 12.19 10.38 8.39; H14 10.11 10.20 7.34; H15 8.13 10.17 6.10; H16 6.68 10.09 7.13; H17 7.22 8.66 6.28"}, {"state": "FeF₃", "formula": "FeF₃", "other_starts_relaxed_by_dft_lie_higher_by_eV": [0.0], "bonded_neighbours_Å": {"Fe1": "F3 1.75, F4 1.75, F2 1.75"}, "bader_charges_e": {"Fe1": 1.92, "F4": -0.64}, "moments_muB": {"molecule": 5.0, "Fe1": 4.18, "F2": 0.27, "F3": 0.27, "F4": 0.27}}, {"state": "the surface without its Fe atom and 3 F, with its other metal atoms free to change sites", "formula": "Fe₂₉F₈₇", "other_starts_relaxed_by_dft_lie_higher_by_eV": [0.14, 0.26, 0.28, 0.29, 0.33, 0.39], "bonded_neighbours_Å": {"F93": "Fe28 1.97, Fe22 1.99", "Fe28": "F111 1.76, F85 1.95, F93 1.97, F94 2.02, F101 2.07, F108 2.11", "F94": "Fe27 1.92, Fe28 2.02", "F97": "Fe26 1.85, Fe29 2.14", "Fe26": "F104 1.85, F97 1.85, F96 1.92, F103 1.92, F95 1.93", "Fe27": "F110 1.91, F100 1.92, F94 1.92, F109 1.92, F75 1.97, F71 2.01", "Fe13": "F92 1.76, F66 1.95, F69 1.98, F67 2.00, F77 2.06, F68 2.13", "F92": "Fe13 1.76"}, "moments_muB": {"cell": 5.0, "sizes on the other Fe": "4.14 to 4.22"}, "gap_eV": {"r²SCAN+rVV10": 1.76, "HSE06-D3(BJ)": 3.96}, "dipole_e_Å": 0.37}, {"state": "Sn(acac)₂", "formula": "SnC₁₀H₁₄O₄", "bonded_neighbours_Å": {"Sn1": "O8 2.15, O22 2.15, O2 2.26, O16 2.26"}, "bader_charges_e": {"Sn1": 1.45, "O22": -1.25}}, {"state": "SnF(acac)", "formula": "SnC₅H₇O₂F", "bonded_neighbours_Å": {"Sn1": "F2 1.96, O9 2.13, O3 2.13"}, "bader_charges_e": {"Sn1": 1.44, "F2": -0.76, "O9": -1.25}}]}, "run_times": ["r²SCAN+rVV10 relaxation in our DFT code, with the learned potential PET-MAD choosing the steps, 17 runs (116 to 133 atoms): 211 to 786 s each on 16 vCPUs (AMD EPYC, Intel Xeon).", "r²SCAN+rVV10 single point in our DFT code, with a search for lower electronic states, 17 runs (116 to 133 atoms): 109 to 793 s each on 16 vCPUs (AMD EPYC, AMD EPYC 9755, Intel Xeon, Intel Xeon 6975P-C).", "search for low forms with the learned potential PET-MAD and D3(BJ), 5 runs (116 to 133 atoms): 1,897 to 3,739 s each on 16 vCPUs (AMD EPYC).", "search for low forms with the learned potential PET-MAD and D3(BJ) (120 atoms): 2,115 s on 32 vCPUs (AMD EPYC).", "rev-vdW-DF2 single point in our DFT code, with a search for lower electronic states, 4 runs (116 to 133 atoms): 68 to 121 s each on 16 vCPUs (AMD EPYC, Intel Xeon).", "RPBE single point in our DFT code, with a search for lower electronic states, 4 runs (116 to 133 atoms): 71 to 264 s each on 16 vCPUs (AMD EPYC, Intel Xeon).", "HSE06-D3(BJ) single point in our DFT code, with a search for lower electronic states, 2 runs (116 to 120 atoms): 20 to 29 s each on one H200.", "ωB97M-V single point in our DFT code, with a search for lower electronic states, 2 runs (116 to 120 atoms): 37 to 46 s each on one H200.", "anneals by molecular dynamics, and relaxations with a learned potential, and not DFT, 3 runs (116 to 133 atoms): 102 to 143 s each on one shared H100.", "HSE06-D3(BJ) single point in our DFT code, with a search for lower electronic states, 2 runs (116 to 133 atoms): 18 to 28 s each on one H100.", "search for a molecule's low forms with the learned potential OrbMol-v2, 6 runs (2 to 29 atoms): 16 to 932 s each on 8 vCPUs (AMD EPYC).", "r²SCAN+rVV10 relaxation of a molecule in our DFT code, with the learned potential OrbMol-v2 choosing the steps, 9 runs (2 to 29 atoms): 12 to 823 s each on 16 vCPUs (AMD EPYC, Intel Xeon).", "r²SCAN+rVV10 single point of a molecule in our DFT code, with a search for lower electronic states, 5 runs (2 to 16 atoms): 32 to 60 s each on 8 vCPUs (AMD EPYC).", "rev-vdW-DF2 single point of a molecule in our DFT code, with a search for lower electronic states, 4 runs (2 to 16 atoms): 18 to 34 s each on 8 vCPUs (AMD EPYC).", "RPBE single point of a molecule in our DFT code, with a search for lower electronic states, 4 runs (2 to 16 atoms): 9 to 20 s each on 8 vCPUs (AMD EPYC).", "HSE06-D3(BJ) single point of a molecule in our DFT code, with a search for lower electronic states, 4 runs (4 to 29 atoms): 13 to 19 s each on one H200.", "ωB97M-V single point of a molecule in our DFT code, with a search for lower electronic states, 4 runs (4 to 29 atoms): 18 to 29 s each on one H200.", "HSE06-D3(BJ) single point of a molecule in our DFT code, with a search for lower electronic states (2 atoms): 19 s on 8 vCPUs (AMD EPYC).", "ωB97M-V single point of a molecule in our DFT code, with a search for lower electronic states (2 atoms): 66 s on 8 vCPUs (AMD EPYC).", "r²SCAN+rVV10 single point of a molecule in our DFT code, with a search for lower electronic states, 4 runs (17 to 29 atoms): 47 to 184 s each on 16 vCPUs (AMD EPYC, AMD EPYC 9755).", "rev-vdW-DF2 single point of a molecule in our DFT code, with a search for lower electronic states, 2 runs (17 to 29 atoms): 32 to 44 s each on 16 vCPUs (AMD EPYC).", "RPBE single point of a molecule in our DFT code, with a search for lower electronic states, 2 runs (17 to 29 atoms): 17 to 55 s each on 16 vCPUs (AMD EPYC).", "HSE06-D3(BJ) single point of a molecule in our DFT code, with a search for lower electronic states (17 atoms): 215 s on 16 vCPUs (Intel Xeon).", "ωB97M-V single point of a molecule in our DFT code, with a search for lower electronic states (17 atoms): 254 s on 16 vCPUs (AMD EPYC).", "ωB97M-V single point in our DFT code, with a search for lower electronic states (116 atoms): 36 s on one H100.", "r²SCAN+rVV10 single point of the bulk crystal in our DFT code, with a search for lower electronic states (8 atoms): 15 s on 16 vCPUs (AMD EPYC).", "rev-vdW-DF2 single point of the bulk crystal in our DFT code, with a search for lower electronic states (8 atoms): 7 s on 16 vCPUs (AMD EPYC).", "RPBE single point of the bulk crystal in our DFT code, with a search for lower electronic states (8 atoms): 6 s on 16 vCPUs (AMD EPYC).", "HSE06-D3(BJ) single point of the bulk crystal in our DFT code, with a search for lower electronic states (8 atoms): 17 s on one H200.", "ωB97M-V single point of the bulk crystal in our DFT code, with a search for lower electronic states (8 atoms): 22 s on one H200."]}